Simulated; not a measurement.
{"formula": "CaGa2Se4", "space_group": "I422", "property": "point defect", "of": {"defect": "Mg on Ga's site"}, "method": {"name": "HSE06 supercell at one k-point, with the atoms held where r²SCAN+rVV10 left them after a search in PBEsol, and corrected for its size", "program": "VASP 6.6.1, with our DFT code for the band gap and the permittivities, and pydefect 0.10.1 for the correction", "known_error": "Only two deep acceptors' levels were checked, which were 0.06 and 0.13 eV deeper than measured; it binds localised holes less deeply than our study in r²SCAN, by up to 2 eV in the widest gaps."}, "notes": ["Charges from +1 to −1 were calculated, in a supercell of 56 atoms whose images lie 12.3 Å apart. There, at one mean-value k-point, away from Γ, VASP relaxed nine defect structures with PBEsol, and then, with r²SCAN+rVV10, the best at each charge that the defect held. A relaxation stops, often at its first step in the second functional, once it is predicted to gain under 4 meV more in the first or 8 meV in the second, and that gain is counted. One that runs out of steps may have up to 50 meV left. The size correction (after Kumagai and Oba) uses a static permittivity of 11.6 to 18.2 by axis.", "Only the nearest neighbours are listed, so longer bonds may be left out.", "The remaining notes are on the crystal's structure and ground state.", "The gap in r²SCAN+rVV10 is typically 20 to 30% too narrow, by our tests."], "caution": "Some of these results are doubtful; see the notes after them.", "structure": {"cell": {"a": 7.487, "c": 6.196}, "sites": [["Ca", "2a", 0, 0, 0], ["Ga", "4c", 0, 0.5, 0], ["Se", "8j", 0.1749, 0.6749, 0.25]], "relaxed_in": "r²SCAN+rVV10", "starting_structure": "a calculated one from the Alexandria database"}, "values": {"host_band_gap_eV": 2.63, "stable_charges": [0, -1], "further_charges_may_be_stable": true, "transition_levels": [{"charges": "0/-1", "above_valence_band_eV": null, "below_conduction_band_eV": null}]}, "ground_state": {"method": "r²SCAN+rVV10", "program": "our DFT code", "energy_above_hull_meV_per_atom": 34, "magnetic_order": "none"}, "notes_on_the_results": {"notes": ["VASP then ran HSE06 on three of the defect's structures and on the perfect cell, with the atoms held. Those are the states that were stable in r²SCAN or might become so, and the hybrid hasn't tested any other charge. The valence-band top is the perfect cell's highest level, moved by r²SCAN's step from its k-point to the true top, and the gap of 2.6 eV is HSE06's by our DFT code.", "As the Fermi level rises through the gap, the defect's charge goes from 0 to −1. (0/−1) isn't settled: at a charge of 0, the study in r²SCAN, with self-interaction taken out, traps its hole, and the hybrid binds it less than that study does, and by under 0.6 eV if at all, on a structure from that study. It isn't known whether the defect can turn positive.", "Counting from the valence-band top, the study from r²SCAN+rVV10's energies, in the same gap, has (0/−1) at 0.49 eV. That study's energy at a charge of 0 isn't plain r²SCAN's, whose self-interaction tends to spread a carrier. The trapped hole's energy is taken from its orbital, as calculated in the same structure without that carrier.", "At a charge of −1, it has 4 Se at 2.53 Å and 2 Ga at 3.06 Å, where Ga had 4 Se at 2.41 Å and 2 Ga at 3.10 Å.", "With self-interaction taken out, the study in r²SCAN traps a hole 0.49 eV from the valence-band top, at a charge of 0. Methods can differ by half an eV or more on such a carrier, even on one structure.", "These further numbers aren't settled. A state at a charge of 0 isn't counted, since a carrier is bound less than in r²SCAN with its self-interaction taken out. If it is counted, then by HSE06's own states, at 0 and −1, (0/−1) lies 0.25 eV above the valence-band top.", "No starting structure put a second hole into the first one's distortion, so a state with two may lie lower than any here, which would deepen its level or add one.", "HSE06 often makes so wide a gap too narrow, by a few tenths of an eV or, in the widest, by over 2 eV, so levels may lie further from one edge or both than is given, and one just inside the true gap may be missed.", "The remaining notes are on the crystal's structure and ground state.", "The crystal lies 34 meV per atom above another structure of this formula, a measured one (COD 1537523) in space group Fddd."]}, "run_times": {"this_property": ["Our DFT code, r²SCAN single point, 2 runs (7 atoms): 6 s (45 k-points) and 11 s (6×6×6 k-mesh) on 4 vCPUs (AMD EPYC).", "Our DFT code, r²SCAN single point with band energies, 4 runs (7 atoms): from 4 s (5×5×5 k-mesh, bands at 4 k-points) to 14 s (45 k-points, bands at 61 k-points) on 4 vCPUs (AMD EPYC), summing to 35 s.", "Our DFT code, HSE06 single point with band energies (7 atoms, 45 k-points, bands at 6 k-points): 69 s on 16 vCPUs (Intel Xeon).", "Our DFT code, r²SCAN DFPT Γ-point phonons, permittivity and Born charges with their ground state (7 atoms, 5×5×5 k-mesh, further k-points of its own for the field's response): 53 s on 16 vCPUs (Intel Xeon).", "pydefect, finite-size charge corrections, 16 runs: 2 to 4 s each on 4 vCPUs, summing to 44 s.", "Its runs, timed or not, include those on the perfect crystal, and the semilocal search for the defect's structures."]}}